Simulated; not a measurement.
{"formula": "Cu2ZrTeSeS", "space_group": "C2/m", "property": "refractive index and optical absorption", "method": {"name": "r²SCAN by independent particles, moved to HSE06's gap, without excitons, local fields, phonons or spin–orbit coupling", "program": "dft", "known_error": "In our tests on 54 crystals with direct gaps over 1.2 eV, it missed the refractive index measured below the gap by 3% on average, while Abbe numbers were about a quarter too high, and absorption near the edge was often only half the measured."}, "notes": ["If p, d or f levels of Te form a band edge, spin–orbit coupling mixes them, which can brighten a weak or forbidden transition, though not one that parity forbids, and can shrink the spread between polarisations.", "The onsets share the error of HSE06's gap. In our tests on nine compounds of Cu with an early transition metal, HSE06 was usually too wide, by 0.3 eV on average, and in two such oxides of Ag it was within 0.25.", "Coordinates of k are in the reciprocal axes of the conventional cell.", "The remaining notes are on the crystal's structure and ground state.", "r²SCAN puts Cu's and Ag's filled d levels too high, so such a compound's gap is typically 0.6 to 1.1 eV too narrow, and can close."], "caution": "Some of these results are doubtful; see the notes after them.", "structure": {"cell": {"a": 19.474, "b": 3.951, "c": 7.251, "beta": 99.82}, "sites": [["Cu", "4i", 0.0435, 0, 0.1631], ["Cu", "4i", 0.289, 0, 0.5767], ["Zr", "4i", 0.3622, 0, 0.9545], ["Te", "4i", 0.2511, 0, 0.2196], ["Se", "4i", 0.4162, 0, 0.6553], ["S", "4i", 0.0787, 0, 0.869]], "relaxed_in": "r²SCAN", "starting_structure": "a calculated one from the Open Quantum Materials Database"}, "values": {"refractive_index_at_long_wavelengths": 3.24, "electronic_permittivity": 10.5, "refractive_index_at_589_nm": 3.48, "refractive_index_at_589_nm_by_polarisation": {"along b": 3.2, "perpendicular to the bc plane": 3.53, "along c": 3.71}, "birefringence_at_long_wavelengths": 0.479, "birefringence_at_589_nm": 0.516, "abbe_number": null, "onset_of_direct_absorption_at_1_per_μm_eV": 1.0, "onset_above_band_gap_eV": 0.25, "onset_of_direct_absorption_at_10_per_μm_eV": 1.82, "direct_absorption_at_589_nm_per_μm": 18, "efficiency_of_an_ideal_solar_cell_0.5_μm_thick_by_direct_absorption_percent": 20.7}, "ground_state": {"method": "r²SCAN", "program": "dft", "energy_above_hull_meV_per_atom": 33, "magnetic_order": "none"}, "notes_on_the_results": {"notes": ["Every transition is moved up by 0.44 eV, which makes the least direct gap 1.00 eV, as in HSE06. The band gap in HSE06 is 0.75 eV, and without phonons nothing is absorbed between the two.", "The transition across r²SCAN's least direct gap, at a point near k = (0.27, 0, 0.1), is weak: its Kane energy 2|p|²/m is 0.63 eV, as a mean over polarisations. The first transition at that point whose mean Kane energy is 1 eV or more lies 1.71 eV higher.", "Some polarisation reaches 1 per μm at 1.00 eV, and at 1.54 eV all of them do, a spread of 0.54 eV. The first polarisation lies along b and the last at 30° from c, 90° apart.", "Up to 8 eV, the mean ε₂, smoothed, has peaks of 3.0 at 1.1 eV, 11 at 3.0 eV, 8.6 at 4.3 eV and 8.1 at 6.3 eV.", "Light of 589 nm lies above the direct gap, so the index there is the real part of a complex one, which we haven't tested and which can change fast with the wavelength. The mean index doesn't rise from 656 nm to 486, where it is 3.69 and 3.56, so it has no Abbe number.", "Sunlight (AM1.5G) offers 57.4 mA/cm² above the band gap of 0.75 eV, of which a film 500 nm thick on a mirror, with no reflection at its front, absorbs 47.9 by direct transitions. With only the radiative loss of a perfect absorber with that gap, a film's efficiency would be 20.7%.", "Spin–orbit coupling, which is left out, narrows the least direct gap by 0.05 eV, and may move the onsets by as much."]}, "run_times": {"this_property": ["HSE06 single point with band energies (12 atoms, 64 k-points, bands at 4 k-points): 47 s on 16 vCPUs (AMD EPYC).", "HSE06 single point (12 atoms, 64 k-points): 4.2 min on 16 vCPUs (AMD EPYC).", "r²SCAN single point with independent-particle optics, 2 runs (12 atoms, 135 k-points): 44 s (1 k-point for the optics, 28 empty bands) and 32 min (62 empty bands) on 4 vCPUs (AMD EPYC).", "Together these used 3.5 vCPU-hours."]}}